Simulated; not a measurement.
{"formula": "Li2CaUF8", "space_group": "I-4", "property": "electric field gradients and quadrupole couplings", "method": {"name": "r²SCAN+U (U = 1 eV on uranium)", "program": "dft", "known_error": "In our tests on 74 crystals, none a known magnet or with a U, 83 quadrupole couplings lay typically 10% from the measured ones, but small ones can be far off, and in four salts with nearly degenerate d orbitals Fe's Mössbauer splittings were mostly 1.6 to 3 times too large."}, "notes": ["The gradients are for atoms at rest. Vzz is the tensor's principal value of largest size. A coupling is the size of eQVzz/h, for the isotope's tabulated quadrupole moment Q (Stone, IAEA, INDC(NDS)-0833, 2021). A site's number counts its element's sites in the structure's order.", "Spin–orbit coupling is left out, which can move the gradients at and beside U. In our tests it moved some heavy elements' by next to nothing, and Bi's in Bi₂Se₃ by over half.", "The remaining notes are on the crystal's structure and ground state.", "The ground state's moments on uranium are the spins alone, without the orbital moments that spin–orbit coupling brings. The real moments on uranium, and their order, may be quite different, or they may vanish.", "In our tests on UO₂, CeO₂ and CeF₃, the gap in r²SCAN+U was about 1 to 3 eV too narrow (against the measured gaps in Chen and Kaltsoyannis, J. Phys. Chem. C 126, 11426, 2022; Lukens et al., Chemical Science, 2023; and Itoh et al., Journal of Luminescence, 2009).", "With spin–orbit coupling a gap in r²SCAN+U is usually too narrow, so it needn't be nearer the real one than the gap without.", "r²SCAN+U can choose the wrong magnetic order, or give one to a crystal that really has none."], "caution": "Some of these results are doubtful; see the notes after them.", "structure": {"cell": {"a": 5.215, "c": 10.992}, "sites": [["Li", "2a", 0, 0, 0], ["Li", "2c", 0, 0.5, 0.25], ["Ca", "2b", 0, 0, 0.5], ["U", "2d", 0, 0.5, 0.75], ["F", "8g", 0.1591, 0.2744, 0.9156], ["F", "8g", 0.1645, 0.778, 0.3274]], "relaxed_in": "r²SCAN+U (U = 1 eV on uranium)", "starting_structure": "a calculated one, made by putting other elements into a structure from the Materials Project or the Crystallography Open Database and relaxing it with the learned potential PET-OMat"}, "values": {"sites": {"Li1": {"Vzz_1e21_V_per_m2": 0.093, "asymmetry": 0.19, "Vzz_axis": "at 66° to its shortest bond (to F)", "isotope": "7Li", "quadrupole_coupling_size_MHz": 0.089, "highest_NQR_line_MHz": 0.045}, "Li2": {"Vzz_1e21_V_per_m2": 0.101, "asymmetry": 0.16, "Vzz_axis": "along c", "isotope": "7Li", "quadrupole_coupling_size_MHz": 0.098, "highest_NQR_line_MHz": 0.049}, "Ca": {"Vzz_1e21_V_per_m2": -0.75, "asymmetry": 0.04, "isotope": "43Ca", "quadrupole_coupling_size_MHz": 0.741, "highest_NQR_line_MHz": 0.159}, "U": {"Vzz_1e21_V_per_m2": null}, "F1": {"Vzz_1e21_V_per_m2": -3.39, "asymmetry": 0.88}, "F2": {"Vzz_1e21_V_per_m2": 3.0, "asymmetry": 0.91}}}, "ground_state": {"method": "r²SCAN+U", "program": "dft", "energy_above_hull_meV_per_atom": 4, "magnetic_order": "ferromagnetic", "kind_of_order_is_decided_in_this_method": false}, "notes_on_the_results": {"notes": ["In 10²¹ V/m², Vzz comes out as −32.3 (asymmetry 0.13) at U. That isn't given as a value, since the f shell may be partly filled, and this calculation can't be relied on for which of its orbitals are filled.", "The gradients are those of the magnetic state, whose order, uneven filling of the orbitals or slight distortion can give a site a gradient or an asymmetry that the structure's symmetry forbids. Where it makes a site's atoms differ, the largest is given. Vzz runs from −3.39 to +3.13 at F1 and from −2.56 to +3.00 at F2. An NQR line leaves out the hyperfine field of that order, which would split it.", "Where the asymmetry is near 1, Vzz's sign and axis say little.", "The remaining notes are on the crystal's structure and ground state.", "The magnetic order is undecided, since the lowest states are too close to rank with confidence.", "An order of the f orbitals strains the crystal by up to 0.5% and shifts atoms by up to 0.04 Å, which is averaged out in the structure that is given.", "The electrons with a U may settle in several states, and this is the lowest that a search found in this cell."]}, "run_times": {"this_property": ["r²SCAN+U single point with electric field gradients (12 atoms, 288 k-points, spin-polarised): 48 s on 16 vCPUs (Intel Xeon)."]}}